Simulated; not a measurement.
{"series": "Ions by the loss of NMe3 from Al(NMe3)X2, in the gas", "what_changes": "the ligand X", "about": "These values are gathered from the members' own records, and the series may have further members that aren't given here. A pair of members is compared in the methods that have both. The methods disagree on it if two put it in opposite orders, each by more than any stated margin, and it's otherwise too close to tell if one is within that margin. Signs are counted likewise. A percentage is null where the mean size is within the margin. Agreement between methods doesn't show that they're right.", "quantities": [{"quantity": "the threshold at 0 K of dissociative ionisation, in eV", "methods_and_checks": ["A threshold is the least energy that an electron has to bring for the parts at rest, with no barrier or resonance calculated, and a negative one means that the step gives out energy. Single points in PySCF, in a triple-zeta basis with diffuse functions (quadruple zeta for CCSD(T)), on ωB97X-D3(BJ) structures, with a shared spin–orbit shift and, unless the value is vertical, zero-point energy. A member may never have been made. Each ion has the lowest form that any start reached. Other isomers weren't searched for, and may lie lower. The check that follows covers only the members that are marked as within it. On 16 measured thresholds of dissociative ionisation (of halomethanes, three hydrides and three carbonyls), ωB97M-V is off by a mean of 0.25 eV (2.1%), which passes the limit of 3% that was set beforehand, as do its trends."], "members": [{"member": "e⁻ + AlH2(NMe3) → AlH2⁺ + NMe3 + 2 e⁻ (X = H)", "ωB97M-V": 8.1, "PBE0-D3(BJ)": 8.41, "r²SCAN-D4": 8.51, "B2GP-PLYP-D3(BJ)": 8.25, "CCSD(T)": 8.35}, {"member": "e⁻ + AlMe2(NMe3) → AlMe2⁺ + NMe3 + 2 e⁻ (X = Me)", "ωB97M-V": 6.95, "PBE0-D3(BJ)": 7.19, "r²SCAN-D4": 7.29, "B2GP-PLYP-D3(BJ)": 7.11, "CCSD(T)": 7.26}, {"member": "e⁻ + AlCl2(NMe3) → AlCl2⁺ + NMe3 + 2 e⁻ (X = Cl)", "ωB97M-V": 9.1, "PBE0-D3(BJ)": 9.35, "r²SCAN-D4": 9.37, "B2GP-PLYP-D3(BJ)": 9.25, "CCSD(T)": 9.3}], "agreement": {"margin": 0.05, "all methods": {"on_each_member's_sign": {"agree": 3, "disagree": 0}, "on_each_pair's_order": {"agree": 3, "disagree": 0}}, "PBE0-D3(BJ) against ωB97M-V": {"on_each_member's_sign": {"agree": 3, "disagree": 0}, "on_each_pair's_order": {"agree": 3, "disagree": 0}, "mean_difference": 0.267, "mean_absolute_difference_as_percent_of_the_mean_size": 3.3, "mean_absolute_difference_in_changes_between_members_as_percent_of_their_mean_size": 3.3}, "r²SCAN-D4 against ωB97M-V": {"on_each_member's_sign": {"agree": 3, "disagree": 0}, "on_each_pair's_order": {"agree": 3, "disagree": 0}, "mean_difference": 0.34, "mean_absolute_difference_as_percent_of_the_mean_size": 4.2, "mean_absolute_difference_in_changes_between_members_as_percent_of_their_mean_size": 6.5}, "B2GP-PLYP-D3(BJ) against ωB97M-V": {"on_each_member's_sign": {"agree": 3, "disagree": 0}, "on_each_pair's_order": {"agree": 3, "disagree": 0}, "mean_difference": 0.153, "mean_absolute_difference_as_percent_of_the_mean_size": 1.9, "mean_absolute_difference_in_changes_between_members_as_percent_of_their_mean_size": 0.5}, "CCSD(T) against ωB97M-V": {"on_each_member's_sign": {"agree": 3, "disagree": 0}, "on_each_pair's_order": {"agree": 3, "disagree": 0}, "mean_difference": 0.253, "mean_absolute_difference_as_percent_of_the_mean_size": 3.1, "mean_absolute_difference_in_changes_between_members_as_percent_of_their_mean_size": 5.1}}}, {"quantity": "the threshold at 0 K of dissociative attachment, with the electron on what remains, in eV", "methods_and_checks": ["A threshold is the least energy that an electron has to bring for the parts at rest, with no barrier or resonance calculated, and a negative one means that the step gives out energy. Single points in PySCF, in a triple-zeta basis with diffuse functions (quadruple zeta for CCSD(T)), on ωB97X-D3(BJ) structures, with a shared spin–orbit shift and, unless the value is vertical, zero-point energy. A member may never have been made. Each ion has the lowest form that any start reached. Other isomers weren't searched for, and may lie lower. Thresholds of attachment aren't checked against measurements."], "members": [{"member": "e⁻ + AlH2(NMe3) → AlH2⁻ + NMe3 (X = H)", "ωB97M-V": 0.02, "PBE0-D3(BJ)": 0.2, "r²SCAN-D4": 0.3, "B2GP-PLYP-D3(BJ)": 0.26, "CCSD(T)": 0.13}, {"member": "e⁻ + AlMe2(NMe3) → AlMe2⁻ + NMe3 (X = Me)", "ωB97M-V": 0.03, "PBE0-D3(BJ)": 0.22, "r²SCAN-D4": 0.31, "B2GP-PLYP-D3(BJ)": 0.21, "CCSD(T)": 0.11}, {"member": "e⁻ + AlCl2(NMe3) → AlCl2⁻ + NMe3 (X = Cl)", "ωB97M-V": -1.06, "PBE0-D3(BJ)": -0.81, "r²SCAN-D4": -0.67, "B2GP-PLYP-D3(BJ)": -0.81, "CCSD(T)": -0.87}], "agreement": {"margin": 0.05, "all methods": {"on_each_member's_sign": {"agree": 1, "disagree": 0, "too_close_to_tell": 2}, "on_each_pair's_order": {"agree": 2, "disagree": 0, "too_close_to_tell": 1}}, "PBE0-D3(BJ) against ωB97M-V": {"on_each_member's_sign": {"agree": 1, "disagree": 0, "too_close_to_tell": 2}, "on_each_pair's_order": {"agree": 2, "disagree": 0, "too_close_to_tell": 1}, "mean_difference": 0.207, "mean_absolute_difference_as_percent_of_the_mean_size": 55.9, "mean_absolute_difference_in_changes_between_members_as_percent_of_their_mean_size": 6.4}, "r²SCAN-D4 against ωB97M-V": {"on_each_member's_sign": {"agree": 1, "disagree": 0, "too_close_to_tell": 2}, "on_each_pair's_order": {"agree": 2, "disagree": 0, "too_close_to_tell": 1}, "mean_difference": 0.317, "mean_absolute_difference_as_percent_of_the_mean_size": 85.6, "mean_absolute_difference_in_changes_between_members_as_percent_of_their_mean_size": 10.1}, "B2GP-PLYP-D3(BJ) against ωB97M-V": {"on_each_member's_sign": {"agree": 1, "disagree": 0, "too_close_to_tell": 2}, "on_each_pair's_order": {"agree": 2, "disagree": 0, "too_close_to_tell": 1}, "mean_difference": 0.223, "mean_absolute_difference_as_percent_of_the_mean_size": 60.4, "mean_absolute_difference_in_changes_between_members_as_percent_of_their_mean_size": 6.4}, "CCSD(T) against ωB97M-V": {"on_each_member's_sign": {"agree": 1, "disagree": 0, "too_close_to_tell": 2}, "on_each_pair's_order": {"agree": 2, "disagree": 0, "too_close_to_tell": 1}, "mean_difference": 0.127, "mean_absolute_difference_as_percent_of_the_mean_size": 34.2, "mean_absolute_difference_in_changes_between_members_as_percent_of_their_mean_size": 10.1}}}]}